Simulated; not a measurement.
{"formula": "Bi6SeO12", "space_group": "R-3", "property": "point defect", "of": {"defect": "F on O's site", "site": ["O", "18f", 0.0363, 0.161, 0.8894]}, "method": {"name": "r²SCAN supercell at one k-point, searched from several starting structures in PBEsol, corrected for its size, and set against HSE06's band edges", "program": "VASP 6.6.1, with our DFT code for the band edges and the permittivity, and pydefect 0.10.1 for the correction", "known_error": "Twenty donors' levels were 0.15 eV from measured ones on average, but the seven deeper than 0.1 eV were 0.4 off and the worst 1.4; formation energies were 0.5 eV off for Schottky and Frenkel pairs, nearly all in halides, and a like calculation of neutral oxygen vacancies was 0.8 eV off."}, "notes": ["Charges from +1 to −1 were calculated, in a supercell of 76 atoms whose images lie 10.4 Å apart. There, at one mean-value k-point, away from Γ, VASP relaxed eleven defect structures with PBEsol, and then, with r²SCAN, the best at each charge that the defect held. A relaxation stops, often at its first step in the second functional, once it is predicted to gain under 4 meV more in the first or 8 meV in the second, and that gain is counted. One that runs out of steps may have up to 50 meV left. The size correction (after Kumagai and Oba) uses a static permittivity of 25 to 46 by axis. Of two sites it is on the one that is lowest at a charge of +1, by 0.16 eV in PBEsol. Its other charges were started only there, and on another site its levels may differ.", "Only the nearest neighbours are listed, so longer bonds may be left out. In such a compound of Bi, HSE06's gap may be too wide as well as too narrow, and the levels' depths err with it. The edges' error also passes into the formation energies of charged states, and of those with a shallow or localised carrier.", "The remaining notes are on the crystal's structure and ground state.", "With spin–orbit coupling a gap in r²SCAN is usually too narrow, so it needn't be nearer the real one than the gap without."], "caution": "Some of these results are doubtful; see the notes after them.", "structure": {"cell": {"a": 10.412, "c": 9.186}, "sites": [["Bi", "18f", 0.0471, 0.2372, 0.6597], ["Se", "3a", 0, 0, 0], ["O", "18f", 0.0363, 0.161, 0.8894], ["O", "18f", 0.0399, 0.203, 0.3922]], "relaxed_in": "r²SCAN", "starting_structure": "a calculated one from the Alexandria database"}, "values": {"host_band_gap_eV": 3.03, "stable_charges": [1, -1], "further_charges_may_be_stable": true, "transition_levels": [{"charges": "+1/-1", "above_valence_band_eV": 1.28, "below_conduction_band_eV": 1.75}], "formation_energy_with_fermi_level_at_valence_band_top_eV": {"+1": -1.23, "-1": 1.32}, "formation_energy_with_fermi_level_in_mid_gap_eV": -0.19, "growth_for_these_energies": {"chemical_potentials_from_elements_at_0_K_eV": {"F": -2.9, "O": -0.62}, "in_equilibrium_with": ["the phases into which the crystal would decompose, in its place", "solid Bi₁₀O₁₂(SeO₄)₃ (structure by analogy)", "solid Bi₁₄O₂₀(SeO₄) (structure by analogy)", "solid BiOF from the Materials Project", "solid Bi₂O₂(SeO₃) from the Materials Project"]}}, "ground_state": {"method": "r²SCAN", "program": "our DFT code", "energy_above_hull_meV_per_atom": 103, "magnetic_order": "none"}, "notes_on_the_results": {"notes": ["Aligned by the mean electrostatic potential, HSE06's valence-band top lies 0.47 eV below r²SCAN's, and its conduction-band bottom 0.30 eV above r²SCAN's, whose gap is 2.25 eV with the supercell's settings. These values leave out spin–orbit coupling, which narrows the ground state's gap by 0.13 eV. Unless it is said below, a deep level stays put while those edges move, so its depth changes by that edge's shift.", "The level (+1/−1) is where those two charges cross, but the charge 0 may be stable between them, since the search for a trapped hole found only one that has at most a quarter of its orbital on any one atom, and whose depth this method can't give. Such a carrier can still be a small polaron that one atom shares with its neighbours. By r²SCAN or r²SCAN+rVV10, with the self-interaction taken out, most that we examined had over two thirds of their orbital on seven atoms. The charge of +1 may not be stable at all, since the state at a charge of 0 may lie lower.", "At a charge of +1, it has 3 Bi at 2.26 to 2.74 Å and 1 Se at 2.49 Å, where O had 1 Se at 1.83 Å and 2 Bi at 2.24 to 2.92 Å, and lies 0.4 Å off the site. At a charge of −1, it has 3 Bi at 2.26 to 2.60 Å and 1 Se at 2.57 Å, where O had 1 Se at 1.83 Å and 1 Bi at 2.24 Å, and lies 0.6 Å off the site, and 2 O atoms have moved 0.7 Å away from the defect's site.", "By these energies the crystal can't form from O₂ at 1000 K and 1 bar (−1.10 eV for O), so, of the growths that its competing phases allow, the one that needs the least of that gas is taken, whether or not it is the best. These energies put the crystal 103 meV per atom above its competing phases of other formulas, so it is taken as level with them, which narrows the chemical potentials' range or fixes them.", "These further numbers aren't settled. A state at a charge of 0 isn't counted, since a carrier might trap itself more deeply. If it is counted, then by r²SCAN's own states, at +1, 0 and −1, the metastable (0/−1) lies 0.76 eV above the valence-band top. At a charge of 0 the search for a trapped hole found one that is bound by 0.69 eV, but only 20% of it lies on its leading atom. The distortion that traps the hole costs 0.70 eV, so that its light would peak at 1.64 eV.", "With the Fermi level less than 1.23 eV above the valence-band top, or less than 1.70 eV below the conduction-band bottom, its energy is below zero, so it would form until it had pushed the Fermi level back. No growth is in equilibrium with so unstable a crystal. Its own atoms' chemical potentials are on average 0.10 eV higher than those that are used, and one element's may be many times that, which would shift the formation energies, but not the levels.", "The remaining notes are on the crystal's structure and ground state.", "Without spin–orbit coupling, a wide gap in r²SCAN of an oxide of Bi is typically within about 10% of the measured edge of absorption."]}, "run_times": {"this_property": ["Our DFT code, r²SCAN single point, 2 runs (19 atoms): 24 s (54 k-points) and 31 s (144 k-points) on 4 vCPUs.", "Our DFT code, HSE06 single point with band energies (19 atoms, 54 k-points, bands at 2 k-points): 99 s on 16 vCPUs (AMD EPYC).", "Our DFT code, r²SCAN single point with band energies (19 atoms, 80 k-points, bands at 4 k-points): 16 s on 4 vCPUs (Intel Xeon 6975P-C).", "Our DFT code, r²SCAN DFPT Γ-point phonons, permittivity and Born charges with their ground state (19 atoms, 4×4×4 k-mesh, further k-points of its own for the field's response): 3.6 min on 4 vCPUs (Intel Xeon 6975P-C).", "pydefect, finite-size charge corrections, 19 runs: 2 to 5 s each on 4 vCPUs, summing to 54 s.", "Its runs, timed or not, include those on the perfect crystal, and any on an element, but not those behind its hull of competing phases."]}}